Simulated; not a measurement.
{"material": "amorphous Si₂N₂O", "defect": "Ge in place of Si", "method": "These results are calculated by density functional theory, in the hybrid HSE06 unless a key names another functional. The film is modelled by 6 periodic cells, with no surface, which were chosen from 32 for a low energy, a wide gap and few dangling bonds. First the learned potential PET-MAD-S 1.6 quenched 1 from the melt at about 60 K/ps, with springs to keep hot anions from pairing; learned NEP potentials quenched 5 from the melt at about 4 K/ps and a chosen density, with springs against gas molecules, and the learned PET-MAD-S 1.6 annealed those. r²SCAN then aged each by keeping whichever of over 100 local disturbances lowered it, and r²SCAN+rVV10 relaxed it to zero stress. Plain r²SCAN then relaxed its atoms once more. Each site is a random Si atom of a cell. The film only relaxes about the defect, and isn't melted or annealed with it, so an impurity that was there during growth may be bonded otherwise. Our plane-wave PAW DFT code relaxed each charge at fixed volume and spin, first in r²SCAN (500 eV) from distorted starts and from the neighbouring charges' structures, and then in HSE06 (450 eV) from the best of those, at the k-point (¼, ¼, ¼), with Γ too for the band edges. Spin–orbit coupling and zero-point motion are left out. Charged cells have Kumagai and Oba's correction, and vertical levels that of Gake et al., both in our own code, with the film's dielectric constants from perturbation theory in r²SCAN, at Γ in one to three of its cells.", "known_error": "In our tests, mostly on vacancies, H and main-group guests in oxides and nitrides, a site's thermodynamic level in HSE06 moved by 0.05 eV in VASP at the same structures (root mean square), by 0.2 in a cell four times as large, and by 0.2 with 60% more starts, which moved a mean of six sites by 0.1. Most hardly moved, and a few by 1 eV or more. Those starts moved HSE06's vertical levels by 0.4 eV, and formation energies in both HSE06 and r²SCAN by 0.2, apart from two sites in Si₃N₄. Where we compared them, HSE06's gaps of such cells lay from about 1.5 eV under measured ones (SiO₂ and AlN) to about 1 over (Nb₂O₅), so whether a level near an edge is in a real film's gap isn't settled.", "check_against_measurements": "We found no measured level of an identified defect in an amorphous nitride. In HSE06, eleven vertical levels in amorphous oxides were 0.9 eV from measured absorption, photoemission and detrapping energies (root mean square), which misses our bar of 0.6, though an absorption also has the attraction that these leave out. The error in a change was 1.2 eV, against 2.1 for predicting none. HSE06's thermodynamic levels in two silicate glasses failed against redox potentials in melts: under 80% of pairs were in order, and changes were worse than predicting none. A melt compensates each charge and these cells don't, and the errors follow the defect's charge, by about 1 eV for each unit.", "definitions": "A level is the Fermi level at which two relaxed charges are equal in energy, whatever barrier lies between them. A vertical level keeps the atoms of its first charge, and has no attraction between electron and hole. Each method's edges are its own highest filled and lowest empty levels of the same cell with nothing added. They can be tail states, and they and the film's own traps can lie on the miscoordinated atoms that a fast quench leaves. U is the level at which a charge gains an electron less that at which it loses one. It is given only at sites where every carrier is on or beside the defect, and the spin on the Ge changes in both steps with no bond between anions made or broken, so its mean needn't be the difference of the mean levels. A carrier counts as spread if under about half of it lies in a sphere of 15 atoms' volume. So small a cell can't hold a shallow, hydrogen-like state. A state with no unpaired electron is spin-restricted. Each method has its own state of each charge, which is the lowest that it found, except that one with a spread carrier has to be 0.7 eV lower to count, and one with a carrier trapped elsewhere 0.5 eV. Charges that weren't tried can be lower, as the film itself can trap further carriers. A bond is any contact within 0.45 Å of the covalent radii's sum that no third atom bridges at over 80°. Formation energies have the Fermi level at the method's own valence edge, and exchange atoms with Ge and Si. They leave out what the glass itself gained, where undoing the defect shows a gain. If the Ge held all the change, its formal valence would be the charge plus 4.", "charges_tried": ["+1", "0", "−1", "−2"], "sites": 6, "levels": [{"charges": "+1/0", "above_valence_edge_in_hse06_ev": {"mean": 0.45, "standard_deviation": 0.31, "sites": 6}, "below_conduction_edge_in_hse06_ev": {"mean": 4.24, "standard_deviation": 0.47, "sites": 6}, "above_valence_edge_by_site_in_hse06_ev": [0.24, 0.25, 0.38, 0.39, 0.36, 1.05], "above_valence_edge_in_r2scan_ev": {"mean": -0.08, "standard_deviation": 0.28, "sites": 6}, "notes_on_hse06": ["At all 6 sites a carrier lies mainly on the film's atoms beyond the defect's first neighbours at charge +1, in a trap that the film has anyway or that the defect made."]}, {"charges": "0/−1", "above_valence_edge_in_hse06_ev": {"mean": 3.92, "standard_deviation": 0.65, "sites": 6}, "below_conduction_edge_in_hse06_ev": {"mean": 0.77, "standard_deviation": 0.56, "sites": 6}, "above_valence_edge_by_site_in_hse06_ev": [4.67, 3.72, 3.87, 4.1, 4.35, 2.79], "above_valence_edge_where_all_carriers_are_on_or_beside_the_defect_in_hse06_ev": {"mean": 3.96, "standard_deviation": 0.72, "sites": 5}, "above_valence_edge_in_r2scan_ev": {"mean": 3.16, "standard_deviation": 0.62, "sites": 6}, "notes_on_hse06": ["At 1 of the 6 sites a carrier lies mainly on the film's atoms beyond the defect's first neighbours at charge −1, in a trap that the film has anyway or that the defect made."]}, {"charges": "−1/−2", "above_valence_edge_in_hse06_ev": {"mean": 2.91, "standard_deviation": 0.58, "sites": 6}, "below_conduction_edge_in_hse06_ev": {"mean": 1.78, "standard_deviation": 0.55, "sites": 6}, "above_valence_edge_by_site_in_hse06_ev": [2.73, 3.56, 2.03, 3.33, 2.52, 3.26], "above_valence_edge_where_all_carriers_are_on_or_beside_the_defect_in_hse06_ev": {"mean": 2.96, "standard_deviation": 0.39, "sites": 4}, "above_valence_edge_in_r2scan_ev": {"mean": 2.23, "standard_deviation": 0.6, "sites": 6}, "notes_on_hse06": ["At 1 of the 6 sites a carrier lies mainly on the film's atoms beyond the defect's first neighbours at charge −1 and −2, in a trap that the film has anyway or that the defect made.", "At 1 of the 6 sites a carrier lies mainly on the film's atoms beyond the defect's first neighbours at charge −2, in a trap that the film has anyway or that the defect made."]}, {"charges": "0/−2", "above_valence_edge_in_hse06_ev": {"mean": 3.41, "standard_deviation": 0.34, "sites": 6}, "below_conduction_edge_in_hse06_ev": {"mean": 1.27, "standard_deviation": 0.22, "sites": 6}, "above_valence_edge_by_site_in_hse06_ev": [3.7, 3.64, 2.95, 3.71, 3.44, 3.03], "above_valence_edge_where_all_carriers_are_on_or_beside_the_defect_in_hse06_ev": {"mean": 3.47, "standard_deviation": 0.32, "sites": 4}, "above_valence_edge_in_r2scan_ev": {"mean": 2.7, "standard_deviation": 0.33, "sites": 6}, "notes_on_hse06": ["At 2 of the 6 sites a carrier lies mainly on the film's atoms beyond the defect's first neighbours at charge −2, in a trap that the film has anyway or that the defect made."]}], "vertical_levels": [{"from_charge": "0", "to_charge": "−1", "above_valence_edge_in_hse06_ev": {"mean": 5.14, "sites": 1}, "below_conduction_edge_in_hse06_ev": {"mean": -0.52, "sites": 1}, "above_valence_edge_by_site_in_hse06_ev": [null, null, null, null, null, 5.14], "notes_on_hse06": ["At 5 of the 6 sites there is no value, as a carrier lay away from the defect, the orbital nearest the gap wasn't the defect's, the changed state wasn't found on it, or a calculation failed. The mean leaves such sites out.", "At 1 of the 6 sites it lies within the conduction band."]}, {"from_charge": "−1", "to_charge": "0", "above_valence_edge_in_hse06_ev": {"mean": 2.02, "standard_deviation": 0.5, "sites": 5}, "below_conduction_edge_in_hse06_ev": {"mean": 2.68, "standard_deviation": 0.39, "sites": 5}, "above_valence_edge_by_site_in_hse06_ev": [2.55, null, 1.83, 2.29, 2.15, 1.25], "notes_on_hse06": ["At 1 of the 6 sites there is no value, as a carrier lay away from the defect, the orbital nearest the gap wasn't the defect's, the changed state wasn't found on it, or a calculation failed. The mean leaves such sites out."]}, {"from_charge": "−1", "to_charge": "−2", "above_valence_edge_in_hse06_ev": {"mean": 5.25, "standard_deviation": 0.46, "sites": 5}, "below_conduction_edge_in_hse06_ev": {"mean": -0.55, "standard_deviation": 0.31, "sites": 5}, "above_valence_edge_by_site_in_hse06_ev": [5.76, null, 4.92, 5.46, 5.48, 4.62], "notes_on_hse06": ["At 5 of the 6 sites it lies within the conduction band.", "At 1 of the 6 sites there is no value, as a carrier lay away from the defect, the orbital nearest the gap wasn't the defect's, the changed state wasn't found on it, or a calculation failed. The mean leaves such sites out."]}, {"from_charge": "−2", "to_charge": "−1", "above_valence_edge_in_hse06_ev": {"mean": 1.84, "standard_deviation": 0.02, "sites": 2}, "below_conduction_edge_in_hse06_ev": {"mean": 2.86, "standard_deviation": 0.09, "sites": 2}, "above_valence_edge_by_site_in_hse06_ev": [null, null, null, 1.85, null, 1.82], "notes_on_hse06": ["At 4 of the 6 sites there is no value, as a carrier lay away from the defect, the orbital nearest the gap wasn't the defect's, the changed state wasn't found on it, or a calculation failed. The mean leaves such sites out."]}], "u_by_charge_in_hse06_ev": {"−1": {"mean": -1.02, "standard_deviation": 1.12, "sites": 4}}, "states_in_hse06": [{"charge": "+1", "sites_by_where_its_carriers_lie": {"some trapped elsewhere in the film": 6}, "sites_where_it_is_the_lowest_of_the_charges_tried_somewhere_in_the_gap": 6, "sites_by_unpaired_electrons": {"1": 6}, "sites_by_element_with_most_spin": {"N": 6}, "spin_on_the_added_Ge_where_the_state_has_unpaired_electrons": {"mean": 0.0, "standard_deviation": 0.0, "sites": 6}, "bonds_of_the_added_Ge": {"N": {"mean_number": 3.0, "mean_length_angstrom": 1.81}, "O": {"mean_number": 1.0, "mean_length_angstrom": 1.78}}, "formation_energy_in_r2scan_ev": {"mean": 3.15, "standard_deviation": 0.55, "sites": 6}}, {"charge": "0", "sites_where_it_is_the_lowest_of_the_charges_tried_somewhere_in_the_gap": 6, "sites_by_unpaired_electrons": {"0": 6}, "bonds_of_the_added_Ge": {"N": {"mean_number": 3.0, "mean_length_angstrom": 1.81}, "O": {"mean_number": 1.0, "mean_length_angstrom": 1.78}}, "formation_energy_in_r2scan_ev": {"mean": 3.06, "standard_deviation": 0.29, "sites": 6}}, {"charge": "−1", "sites_by_where_its_carriers_lie": {"on or beside the defect": 5, "some trapped elsewhere in the film": 1}, "sites_where_it_is_the_lowest_of_the_charges_tried_somewhere_in_the_gap": 1, "sites_by_unpaired_electrons": {"1": 6}, "sites_by_element_with_most_spin": {"Ge": 5, "Si": 1}, "the_guests_spin_and_bonds_are_of": "the 5 of these sites with no carrier elsewhere", "spin_on_the_added_Ge_where_the_state_has_unpaired_electrons": {"mean": 0.44, "standard_deviation": 0.06, "sites": 5}, "bonds_of_the_added_Ge": {"N": {"mean_number": 2.8, "mean_length_angstrom": 1.92}, "O": {"mean_number": 1.0, "mean_length_angstrom": 1.88}}, "formation_energy_in_r2scan_ev": {"mean": 6.23, "standard_deviation": 0.87, "sites": 6}}, {"charge": "−2", "sites_by_where_its_carriers_lie": {"on or beside the defect": 4, "some trapped elsewhere in the film": 2}, "sites_where_it_is_the_lowest_of_the_charges_tried_somewhere_in_the_gap": 6, "sites_by_unpaired_electrons": {"0": 6}, "the_guests_spin_and_bonds_are_of": "the 4 of these sites with no carrier elsewhere", "bonds_of_the_added_Ge": {"N": {"mean_number": 2.5, "mean_length_angstrom": 1.92}, "Si": {"mean_number": 0.8, "mean_length_angstrom": 2.52}, "O": {"mean_number": 0.5, "mean_length_angstrom": 1.87}}, "formation_energy_in_r2scan_ev": {"mean": 8.46, "standard_deviation": 0.76, "sites": 6}}], "film": {"cells": 6, "atoms_in_a_cell": {"N": 44, "O": 22, "Si": 44}, "atoms_of_all_its_cells_by_number_of_bonds_in_r2scan": {"N": {"2": 3, "3": 257, "4": 4}, "O": {"2": 128, "3": 4}, "Si": {"4": 259, "5": 5}}, "density_in_r2scan_rvv10_g_per_cm3": 2.84, "static_dielectric_constant_in_r2scan": 6.31, "electronic_dielectric_constant_in_r2scan": 3.33, "gap_in_hse06_ev": 4.68, "gap_in_r2scan_ev": 3.73, "cells_found_to_trap_one_hole_stably_with_nothing_added_in_hse06": "6 of 6", "level_of_that_hole_above_valence_edge_in_hse06_ev": {"mean": 0.44, "standard_deviation": 0.3, "sites": 6}, "cells_found_to_trap_one_electron_stably_with_nothing_added_in_hse06": "6 of 6", "level_of_that_electron_above_valence_edge_in_hse06_ev": {"mean": 3.75, "standard_deviation": 0.5, "sites": 6}}, "run_times": ["a batch of r²SCAN relaxations in our DFT code, 98 runs (110 atoms): 11 to 650 s each on 16 vCPUs (AMD EPYC).", "a batch of r²SCAN single points in our DFT code, 6 runs (110 atoms): 8 to 13 s each on 16 vCPUs (AMD EPYC).", "a batch of HSE06 relaxations in our DFT code, 36 runs (110 atoms): 31 to 912 s each on 16 vCPUs (AMD EPYC, Intel Xeon).", "a batch of HSE06 single points in our DFT code, 11 runs (110 atoms): 23 to 379 s each on 16 vCPUs (AMD EPYC)."]}